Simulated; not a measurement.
{"formula": "Ni2Ge3O8", "space_group": "C2/m", "property": "band gap and magnetic moments under pressure", "method": {"name": "r²SCAN+U (U = 2.4 eV on Ni), from cells of slightly less and more volume with the shape and atoms relaxed, at 0 K", "program": "dft", "known_error": "In our tests of r²SCAN on nine mostly stiff crystals without moments, the gap's dE/d ln V was on average 1.0 eV from the measured one and its dE/dP 7 meV per GPa, though a soft crystal's error per GPa can be many times that, and those tests say nothing of a magnet's slopes."}, "notes": ["The remaining notes are on the crystal's structure and ground state.", "In our tests on oxides of divalent Mn or Ni, the gap in r²SCAN with a U was mostly too narrow, by up to 1.8 eV.", "r²SCAN+U can choose the wrong magnetic order, or give one to a crystal that really has none."], "structure": {"cell": {"a": 9.603, "b": 5.705, "c": 4.893, "beta": 97.6}, "sites": [["Ni", "4i", 0.2898, 0, 0.9388], ["Ge", "2a", 0, 0, 0], ["Ge", "4h", 0, 0.2592, 0.5], ["O", "4i", 0.1002, 0, 0.3523], ["O", "4i", 0.3939, 0, 0.6176], ["O", "8j", 0.1152, 0.2269, 0.853]], "relaxed_in": "r²SCAN+U (U = 2.4 eV on Ni)", "starting_structure": "a calculated one from the Alexandria database"}, "values": {"gap_slope_with_pressure_meV_per_GPa": 29.3, "gap_slope_with_log_volume_eV": -4.63, "least_direct_gap_slope_with_log_volume_eV": -4.63, "log_moment_slope_with_log_volume": 0.0, "hydrostatic_bulk_modulus_GPa": 158}, "ground_state": {"method": "r²SCAN+U", "program": "dft", "energy_above_hull_meV_per_atom": 78, "band_gap_eV": 3.07, "magnetic_order": "antiferromagnetic"}, "notes_on_the_results": {"notes": ["With 2% less and more volume (steps of 0.02 in ln V), and the shape and atoms relaxed, in the same magnetic order, the pressure changes by +3.27 and −3.07 GPa, which is a bulk modulus of 158 GPa. Each 1% of volume changes a by 0.60%, b by 0.19% and c by 0.26%, and the angles too.", "The r²SCAN+U gap changes by +92 meV when squeezed and by −93 meV when stretched, so dE/d ln V is −4.63 eV and dE/dP is 29.3 meV per GPa.", "The gap stays direct, so the least direct gap has nearly the same slope.", "The integral of the spin density's size, which is 0.31 μB per atom, changes by 0.00% when squeezed and by 0.00% when stretched, so d ln m/d ln V is 0.00."]}, "run_times": {"this_property": ["r²SCAN+U relaxation in a fixed cell, 9 runs (26 atoms, 144 k-points, spin-polarised): from 45 s (2 steps) to 86 s (4 steps) on 16 vCPUs (AMD EPYC), summing to 9.5 min.", "r²SCAN+U single point with band energies, 3 runs (26 atoms, 144 k-points, bands at 59 k-points, spin-polarised): 29 to 45 s each on 16 vCPUs (AMD EPYC), summing to 1.8 min.", "Together these used 3.0 vCPU-hours."]}}